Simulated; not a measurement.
{"formula": "C28H28Br2Cd2N4O10", "space_group": "P-1", "property": "electric field gradients and quadrupole couplings", "method": {"name": "r²SCAN+rVV10", "program": "dft", "known_error": "In our tests on 74 crystals, 83 quadrupole couplings of various elements lay typically 10% from the measured ones, and within 25% four times in five, though small ones can be far off."}, "notes": ["The gradients are for atoms at rest. Vzz is the tensor's principal value of largest size. A coupling is the size of eQVzz/h, for the isotope's tabulated quadrupole moment Q (Stone, IAEA, INDC(NDS)-0833, 2021). A site's number counts its element's sites in the structure's order.", "Our tests had no ²H, and no ¹⁴N in a molecule. Where water or a CH₃, NH₃ or NH₄ group turns, a measured coupling is an average, and can be far smaller.", "The remaining notes are on the crystal's structure and ground state.", "The gap in r²SCAN+rVV10 is typically 20 to 30% too narrow, by our tests."], "caution": "Some of these results are doubtful; see the notes after them.", "values": {"sites": {"N1": {"Vzz_1e21_V_per_m2": -4.53, "asymmetry": 0.76, "isotope": "14N", "quadrupole_coupling_size_MHz": 2.24, "highest_NQR_line_MHz": 2.11}, "N2": {"Vzz_1e21_V_per_m2": -5.0, "asymmetry": 0.05, "isotope": "14N", "quadrupole_coupling_size_MHz": 2.47, "highest_NQR_line_MHz": 1.88}, "H1": {"Vzz_1e21_V_per_m2": 2.8, "asymmetry": 0.05, "isotope": "2H", "quadrupole_coupling_size_MHz": 0.194, "highest_NQR_line_MHz": 0.148}, "H2": {"Vzz_1e21_V_per_m2": 2.92, "asymmetry": 0.08, "isotope": "2H", "quadrupole_coupling_size_MHz": 0.202, "highest_NQR_line_MHz": 0.155}, "H3": {"Vzz_1e21_V_per_m2": 2.84, "asymmetry": 0.05, "isotope": "2H", "quadrupole_coupling_size_MHz": 0.196, "highest_NQR_line_MHz": 0.15}, "H4": {"Vzz_1e21_V_per_m2": 2.7, "asymmetry": 0.03, "isotope": "2H", "quadrupole_coupling_size_MHz": 0.186, "highest_NQR_line_MHz": 0.141}, "H5": {"Vzz_1e21_V_per_m2": 2.87, "asymmetry": 0.03, "isotope": "2H", "quadrupole_coupling_size_MHz": 0.198, "highest_NQR_line_MHz": 0.15}, "H6": {"Vzz_1e21_V_per_m2": 2.98, "asymmetry": 0.11, "isotope": "2H", "quadrupole_coupling_size_MHz": 0.206, "highest_NQR_line_MHz": 0.16}, "H7": {"Vzz_1e21_V_per_m2": 2.73, "asymmetry": 0.08, "isotope": "2H", "quadrupole_coupling_size_MHz": 0.189, "highest_NQR_line_MHz": 0.145}, "H8": {"Vzz_1e21_V_per_m2": 2.64, "asymmetry": 0.07, "isotope": "2H", "quadrupole_coupling_size_MHz": 0.182, "highest_NQR_line_MHz": 0.14}, "H9": {"Vzz_1e21_V_per_m2": 3.3, "asymmetry": 0.14, "isotope": "2H", "quadrupole_coupling_size_MHz": 0.228, "highest_NQR_line_MHz": 0.179}, "H10": {"Vzz_1e21_V_per_m2": 3.71, "asymmetry": 0.1, "isotope": "2H", "quadrupole_coupling_size_MHz": 0.256, "highest_NQR_line_MHz": 0.199}, "H11": {"Vzz_1e21_V_per_m2": 2.72, "asymmetry": 0.03, "isotope": "2H", "quadrupole_coupling_size_MHz": 0.188, "highest_NQR_line_MHz": 0.143}, "H12": {"Vzz_1e21_V_per_m2": 2.68, "asymmetry": 0.03, "isotope": "2H", "quadrupole_coupling_size_MHz": 0.185, "highest_NQR_line_MHz": 0.141}, "H13": {"Vzz_1e21_V_per_m2": 2.91, "asymmetry": 0.05, "isotope": "2H", "quadrupole_coupling_size_MHz": 0.201, "highest_NQR_line_MHz": 0.154}, "H14": {"Vzz_1e21_V_per_m2": 2.88, "asymmetry": 0.05, "isotope": "2H", "quadrupole_coupling_size_MHz": 0.199, "highest_NQR_line_MHz": 0.152}, "Cd": {"Vzz_1e21_V_per_m2": -8.98, "asymmetry": 0.24}, "C1": {"Vzz_1e21_V_per_m2": 1.24, "asymmetry": 0.33}, "C2": {"Vzz_1e21_V_per_m2": -2.23, "asymmetry": 0.07}, "C3": {"Vzz_1e21_V_per_m2": -1.84, "asymmetry": 0.01}, "C4": {"Vzz_1e21_V_per_m2": -2.15, "asymmetry": 0.85}, "C5": {"Vzz_1e21_V_per_m2": 3.85, "asymmetry": 0.34}, "C6": {"Vzz_1e21_V_per_m2": 3.7, "asymmetry": 0.29}, "C7": {"Vzz_1e21_V_per_m2": 3.64, "asymmetry": 0.1}, "C8": {"Vzz_1e21_V_per_m2": 3.67, "asymmetry": 0.34}, "C9": {"Vzz_1e21_V_per_m2": 2.47, "asymmetry": 0.39}, "C10": {"Vzz_1e21_V_per_m2": 2.26, "asymmetry": 0.52}, "C11": {"Vzz_1e21_V_per_m2": 2.92, "asymmetry": 0.17}, "C12": {"Vzz_1e21_V_per_m2": 2.93, "asymmetry": 0.15}, "C13": {"Vzz_1e21_V_per_m2": -3.48, "asymmetry": 0.76}, "C14": {"Vzz_1e21_V_per_m2": -0.51, "asymmetry": 0.97}, "O1": {"Vzz_1e21_V_per_m2": -11.9, "asymmetry": 0.69, "isotope": "17O", "quadrupole_coupling_size_MHz": 7.37, "highest_NQR_line_MHz": 2.05}, "O2": {"Vzz_1e21_V_per_m2": -12.2, "asymmetry": 0.43, "isotope": "17O", "quadrupole_coupling_size_MHz": 7.53, "highest_NQR_line_MHz": 2.19}, "O3": {"Vzz_1e21_V_per_m2": -10.2, "asymmetry": 0.93, "isotope": "17O", "quadrupole_coupling_size_MHz": 6.3, "highest_NQR_line_MHz": 1.69}, "O4": {"Vzz_1e21_V_per_m2": -11.0, "asymmetry": 0.66, "isotope": "17O", "quadrupole_coupling_size_MHz": 6.79, "highest_NQR_line_MHz": 1.9}, "O5": {"Vzz_1e21_V_per_m2": -12.9, "asymmetry": 0.77, "isotope": "17O", "quadrupole_coupling_size_MHz": 8.01, "highest_NQR_line_MHz": 2.2}, "Br": {"Vzz_1e21_V_per_m2": 73.4, "asymmetry": 0.06, "Vzz_axis": "towards a neighbouring C", "isotope": "79Br", "quadrupole_coupling_size_MHz": 548, "highest_NQR_line_MHz": 274}}}, "structure": {"cell": {"a": 8.27, "b": 10.043, "c": 11.016, "alpha": 72.86, "beta": 75.38, "gamma": 65.91}, "sites": [["N", "2i", 0.028, 0.4171, 0.2486], ["N", "2i", 0.1865, 0.461, 0.059], ["H", "2i", 0.0573, 0.2912, 0.759], ["H", "2i", 0.0428, 0.2008, 0.2438], ["H", "2i", 0.0797, 0.7414, 0.092], ["H", "2i", 0.1742, 0.6534, 0.2354], ["H", "2i", 0.1617, 0.0698, 0.5445], ["H", "2i", 0.244, 0.2559, 0.0043], ["H", "2i", 0.2183, 0.6522, 0.9349], ["H", "2i", 0.2575, 0.5059, 0.8618], ["H", "2i", 0.5018, 0.3934, 0.641], ["H", "2i", 0.4483, 0.5566, 0.6387], ["H", "2i", 0.4588, 0.4763, 0.147], ["H", "2i", 0.4632, 0.6441, 0.0413], ["H", "2i", 0.4648, 0.756, 0.7321], ["H", "2i", 0.4938, 0.8381, 0.2482], ["Cd", "2i", 0.1474, 0.5723, 0.5562], ["C", "2i", 0.0718, 0.6626, 0.1837], ["C", "2i", 0.0807, 0.2959, 0.1941], ["C", "2i", 0.0941, 0.5157, 0.165], ["C", "2i", 0.1792, 0.3218, 0.0765], ["C", "2i", 0.2675, 0.3088, 0.4639], ["C", "2i", 0.2472, 0.8192, 0.462], ["C", "2i", 0.2655, 0.0614, 0.4615], ["C", "2i", 0.2797, 0.5315, 0.944], ["C", "2i", 0.3239, 0.9396, 0.4048], ["C", "2i", 0.3392, 0.172, 0.4108], ["C", "2i", 0.4534, 0.93, 0.295], ["C", "2i", 0.4753, 0.1595, 0.3051], ["C", "2i", 0.4723, 0.96, 0.7522], ["C", "2i", 0.4791, 0.4776, 0.9473], ["O", "2i", 0.1174, 0.3385, 0.5374], ["O", "2i", 0.1558, 0.8147, 0.5713], ["O", "2i", 0.2809, 0.7226, 0.3963], ["O", "2i", 0.3547, 0.3942, 0.4334], ["O", "2i", 0.396, 0.4795, 0.6626], ["Br", "2i", 0.2987, 0.9695, 0.9041]], "relaxed_in": "r²SCAN+rVV10", "starting_structure": "a measured one from the Crystallography Open Database"}, "ground_state": {"method": "r²SCAN+rVV10", "program": "dft", "energy_above_hull_meV_per_atom": 191, "magnetic_order": "none"}, "notes_on_the_results": {"notes": ["By Löwdin's projections, Br's p orbital along the axis of Vzz holds 1.21 electrons, and the two across it 1.95 each on average. These counts move charge from anions to cations, so they compare only between sites with like neighbours, and to about 0.03 electron. In our tests such counts followed large changes of a gradient, but not always those of about 10%.", "Where the asymmetry is near 1, Vzz's sign and axis say little.", "The remaining notes are on the crystal's structure and ground state.", "Its volume ends 6% smaller than in the measured structure from which it began. The calculation leaves out thermal and zero-point expansion."]}, "run_times": {"this_property": ["r²SCAN+rVV10 single point with electric field gradients (74 atoms, 60 k-points): 39 s on 16 vCPUs (AMD EPYC).", "r²SCAN+rVV10 single point (74 atoms, 60 k-points): 67 s on 16 vCPUs (AMD EPYC).", "Together these used 28 vCPU-minutes."]}}